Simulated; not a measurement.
{"formula": "CoPtGe", "space_group": "P2_1/m", "property": "magnetocrystalline anisotropy and orbital moments", "method": {"name": "r²SCAN with spin–orbit coupling, in the projected form, by second variation, summed by tetrahedra", "program": "dft", "known_error": "On 20 ferromagnetic metals in our tests, given their measured structures and orders, it had the measured easy direction for 16 and the anisotropy constant within a factor of two for 10, but another order can reverse its sign. r²SCAN has no unique form for spins that can tilt. On 60 random magnets with small cells, in the DFT code but with smearing, older PAW data and coarser k-meshes, the spin–orbit part in its multicollinear form, which we trust less, differed from the projected form's by a median of 21%, and had the other sign for 6. In the projected form, second variation came within 10% of self-consistent runs for 56 of the 58 of those that had both."}, "notes": ["The anisotropy field is 2K/M, the magnetic hardness is √(K/μ₀M²), and the bound on the energy product is for a coercivity as large as that field.", "With so heavy an element, second variation can be a third off a self-consistent result.", "The anisotropy is for 0 K, and includes the dipolar energy. We haven't tested the orbital moments against measurements.", "The remaining notes are on the crystal's structure and ground state.", "r²SCAN puts the magnetic metals Cr, Fe and Co too low in energy beside many of their compounds, so one that has been made can seem unstable, most of all where that element is among its competing phases.", "r²SCAN can give a metal moments that are too large, or that the real one lacks, and can choose the wrong order."], "caution": "The crystal's structure or ground state is in some doubt; see the notes after the results.", "structure": {"cell": {"a": 3.854, "b": 3.648, "c": 5.986, "beta": 99.98}, "sites": [["Co", "2e", 0.2282, 0.25, 0.4995], ["Pt", "2e", 0.8129, 0.25, 0.8403], ["Ge", "2e", 0.6615, 0.25, 0.2273]], "relaxed_in": "r²SCAN", "starting_structure": "a calculated one from the Alexandria database"}, "values": {"anisotropy_constant_MJ_per_m3": 1.03, "anisotropy_energy_meV_per_magnetic_atom": 0.27, "easy_axis": "[1 0 0.53]", "hard_axis": "b", "direction_is_clear_of_the_k_point_error": true, "anisotropy_field_T": 6.5, "magnetic_hardness_parameter": 2.84, "bound_on_the_energy_product_kJ_per_m3": 32, "spin_magnetisation_T": 0.4, "orbital_moments_μB": {"spins along [1 0 0.53]": {"Co": 0.061, "Pt": 0.009, "Ge": 0.0}, "spins along [1 0 −0.85]": {"Co": 0.054, "Pt": 0.013, "Ge": 0.002}}}, "ground_state": {"method": "r²SCAN", "program": "dft", "energy_above_hull_meV_per_atom": 117, "magnetic_order": "ferromagnetic", "kind_of_order_is_decided_in_this_method": false}, "notes_on_the_results": {"notes": ["Spin–orbit coupling is added to the collinear state by second variation. In r²SCAN the spin moments within atomic spheres are Co 1.54, Pt 0.05, Ge −0.05 μB.", "The easiest direction is [1 0 0.53]. Spins along [1 0 −0.85] cost 0.267 meV per magnetic atom more, and along b, the hardest, 0.836. The barrier between the first two is K = 1.03 MJ/m³, to within about 0.08 from the k-points and how they are summed.", "In meV per magnetic atom, the energy along [1 0 −0.85] less that along [1 0 0.53] is made of +0.264 from spin–orbit coupling in second variation with smearing, +0.003 from removing the smearing and +0.001 from the dipolar fields between the atoms (without a sample's shape). Half the change in each element's spin–orbit energy is Co +0.140, Pt +0.123, Ge −0.037. That splits what two elements cause together equally between them, and would add up to the first part if second order were exact.", "Orbital moments are means over a site's atoms, projected on orthogonalised (Löwdin) atomic orbitals, in second variation, and positive where parallel to the atom's spin.", "The dipolar part is summed over the spin density of the run without spin–orbit coupling. It leaves out each atom's field on itself, taking an atom to be all the points that lie nearest to it.", "In its projected form, r²SCAN sees the spin density only along the direction that is being tested, so a tilt of the spins away from that direction has no exchange field.", "The finest k-mesh has 12,150 points. The directions' energies are summed on it by tetrahedra, which have no smearing but converge more slowly with the k-mesh. The density, the spin and orbital moments and the elements' shares have a Gaussian smearing of 0.1 eV. The PAW data and the cutoff, of 627 eV, are the defaults of the DFT code.", "The remaining notes are on the crystal's structure and ground state.", "The magnetic order is undecided, since the lowest states are too close to rank with confidence."]}, "run_times": {"this_property": ["r²SCAN single point (6 atoms, 450 k-points, spin-polarised): 95 s on 4 vCPUs (Intel Xeon).", "NumPy and SciPy, dipolar sum over the spin density: 7 s on 4 vCPUs (Intel Xeon).", "r²SCAN single point with force-theorem magnetic anisotropy, continued from the converged state, 2 runs (6 atoms, 450 k-points, spin-polarised): 12 min (3,600-point k-mesh for the non-self-consistent bands) and 30 min (12,150-point k-mesh for the non-self-consistent bands) on 4 vCPUs (Intel Xeon).", "Together these used 2.9 vCPU-hours."]}}